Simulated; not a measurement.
{"formula": "Sr2BiScO6", "space_group": "P2_1/c", "property": "point defect", "of": {"defect": "Mg on Sc's site"}, "method": {"name": "r²SCAN supercell at one k-point, searched from several starting structures in PBEsol, corrected for its size, and set against HSE06's band edges", "program": "VASP 6.6.1, with our DFT code for the band edges and the permittivity, and pydefect 0.10.1 for the correction", "known_error": "Twenty-four acceptors' levels were 0.26 eV from measured ones on average, and mostly too deep, and localised holes were up to 0.8 eV too deep; formation energies were 0.5 eV off for Schottky and Frenkel pairs, nearly all in halides, and a like calculation of neutral oxygen vacancies was 0.8 eV off."}, "notes": ["Charges from +3 to −1 were calculated, in a supercell of 80 atoms whose images lie 11.6 Å apart. There, at one mean-value k-point, away from Γ, VASP relaxed 13 defect structures with PBEsol, and then, with r²SCAN, the best at each charge that the defect held. A relaxation stops, often at its first step in the second functional, once it is predicted to gain under 4 meV more in the first or 8 meV in the second, and that gain is counted. One that runs out of steps may have up to 50 meV left. The size correction (after Kumagai and Oba) uses a static permittivity of 19 to 22 by axis.", "Only the nearest neighbours are listed, so longer bonds may be left out. In such a compound of Bi, HSE06's gap may be too wide as well as too narrow, and the levels' depths err with it. The edges' error also passes into the formation energies of charged states, and of those with a shallow or localised carrier.", "The remaining notes are on the crystal's structure and ground state.", "The gap in r²SCAN is typically 20 to 30% too narrow, by our tests."], "caution": "Some of these results are doubtful; see the notes after them.", "values": {"host_band_gap_eV": 3.71, "stable_charges": [2, 0, -1], "further_charges_may_be_stable": true, "transition_levels": [{"charges": "+2/0", "above_valence_band_eV": null, "below_conduction_band_eV": null}, {"charges": "0/-1", "above_valence_band_eV": 0.86, "below_conduction_band_eV": 2.85, "kind": "hole localised at the defect"}], "formation_energy_with_fermi_level_at_valence_band_top_eV": {"+2": -0.16, "+1": 0.66, "0": 1.45, "-1": 2.31}, "formation_energy_with_fermi_level_in_mid_gap_eV": 0.45, "growth_for_these_energies": {"favours_the_defect": "most", "chemical_potentials_from_elements_at_0_K_eV": {"Mg": -4.85, "Sc": -8.48}, "in_equilibrium_with": ["O₂ gas at 1000 K and 1 bar", "solid MgO from the Materials Project", "solid SrO from the Materials Project", "solid Sr₂Bi₂O₅ from the Materials Project"]}, "unpaired_electrons": {"+2": 1, "0": 1, "-1": 0}, "capture_of_a_carrier": {"charge_before": 0, "captures": "electron", "zero_phonon_line_eV": 2.85, "relaxation_energy_eV": 0.93, "mean_phonon_energy_meV": 52, "huang_rhys_factor": 17.9, "classical_barrier_to_nonradiative_capture_eV": 1.0, "emission_peak_if_radiative_eV": 1.92, "emission_width_at_300_K_eV": 0.59}}, "structure": {"cell": {"a": 5.784, "b": 5.827, "c": 10.031, "beta": 125.2}, "sites": [["Sr", "4e", 0.2572, 0.0334, 0.7501], ["Bi", "2a", 0, 0, 0], ["Sc", "2d", 0.5, 0, 0.5], ["O", "4e", 0.1758, 0.0187, 0.2499], ["O", "4e", 0.2512, 0.7135, 0.0391], ["O", "4e", 0.3257, 0.2134, 0.0391]], "relaxed_in": "r²SCAN", "starting_structure": "a calculated one from the Alexandria database"}, "ground_state": {"method": "r²SCAN", "program": "our DFT code", "energy_above_hull_meV_per_atom": 0, "magnetic_order": "none"}, "notes_on_the_results": {"notes": ["Aligned by the mean electrostatic potential, HSE06's valence-band top lies 0.75 eV below r²SCAN's, and its conduction-band bottom 0.35 eV above r²SCAN's, whose gap is 2.60 eV with the supercell's settings. These values leave out spin–orbit coupling, which widens the ground state's gap by 0.04 eV. Unless it is said below, a deep level stays put while those edges move, so its depth changes by that edge's shift.", "The level (+2/0) isn't settled, since if the localised hole comes out too deep, it comes out too near the valence band. The crossing (+2/−1) doesn't depend on that, and lies 0.82 eV above the valence-band top. At the level (0/−1) the hole is localised on a single O (one with 1 Bi, 1 Mg and 4 Sr neighbours). Its energy is taken from the orbital that it empties, in the distorted cell with that orbital filled, since r²SCAN would spread it out, and moves with the valence-band top from r²SCAN to HSE06.", "At a charge of −1, it has 6 O at 2.10 Å, where Sc had 6 O at 2.10 Å. At a charge of +2, with one unpaired electron and 82% of the atoms' spin on three O, it has 6 O at 1.91 to 2.20 Å, where Sc had 6 O at 2.10 Å, and lies 0.4 Å off the site, and one O atom has moved 1.3 Å off its site. At a charge of 0 the defect has the localised hole. 69% of its orbital is on one O, with 10% on another O nearby. The first O's bond to Bi, of 2.08 Å, lengthens by 0.12 Å, its bond to Mg, of 2.10 Å, lengthens by 0.03 Å, and its 4 bonds to Sr, of 2.50 to 3.22 Å, change by between −0.03 and +0.14 Å.", "At a charge of 0 the defect can capture an electron from the conduction-band bottom, which frees 2.85 eV. The atoms then move, by 2.3 amu^½ Å in mass-weighted distance, and give 0.93 eV to phonons, so the emission peaks at 1.92 eV. Of that relaxation, 0.31 eV is the correction for the cell's size, mostly for the ions' polarisation beyond it. The motion and its forces are only those within the cell. By the forces that set off that motion, the phonons' mean energy is 52 meV, and so the Huang–Rhys factor is 18. That makes the band 0.52 eV wide at half its height in the cold, and 0.59 eV at 300 K. The two states' parabolas cross 1.00 eV up, which is the classical barrier to capture without light. Any error in HSE06's gap passes into these energies. Stiff modes rule the phonons' mean energy, so the Huang–Rhys factor is a lower bound. The electron is taken from its band's edge, though by this method it first traps itself in this crystal, by 0.53 eV, which would lower the zero-phonon line by as much. In our tests in GaN, this method's emission peaks were 0.15 to 0.9 eV too low.", "By this method a hole also traps itself in the perfect crystal, by 0.48 eV, so no more than the rest of its depth binds it to the defect.", "These numbers aren't settled, and are only for information. Counted from the valence-band top, the runs put the level (+2/0) at 0.80 eV.", "O₂ is taken as no richer than at 1000 K and 1 bar, and all else is at 0 K. With the Fermi level less than 0.08 eV above the valence-band top, or less than 1.40 eV below the conduction-band bottom, its energy is below zero, so it would form until it had pushed the Fermi level back."]}, "run_times": {"this_property": ["Our DFT code, r²SCAN single point (20 atoms, 36 k-points): 10 s on 4 vCPUs (Intel Xeon).", "Our DFT code, HSE06 single point with band energies (20 atoms, 36 k-points, bands at 5 k-points): 91 s on 16 vCPUs (Intel Xeon).", "Our DFT code, r²SCAN single point with band energies (20 atoms, 64 k-points, bands at 4 k-points): 52 s on 4 vCPUs (Intel Xeon).", "Our DFT code, r²SCAN DFPT Γ-point phonons, permittivity and Born charges with their ground state (20 atoms, 60 k-points, 144-point k-mesh for the field's response in a reduced basis): 12 min on 16 vCPUs (Intel Xeon).", "pydefect, finite-size charge corrections, 18 runs: 2 to 3 s each on 4 vCPUs (AMD EPYC), summing to 44 s.", "Its runs, timed or not, include those on the perfect crystal, and any on an element, but not those behind its hull of competing phases."]}}